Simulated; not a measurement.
{"formula": "Ba3MgTa2O9", "space_group": "P-3m1", "property": "the gap and the moments in a hybrid functional", "method": {"name": "a hybrid functional, starting from the crystal as relaxed in r²SCAN", "program": "dft", "settings": {"hybrid": "PBE0"}, "run_in": "PBE0", "as_run": ["The DFT code calculated the crystal as relaxed in r²SCAN, with no atom moved, in PBE0, which has 25% exact exchange at every range, with the rest of exchange and correlation from PBE."], "in_general": "Bands and any moments are made self-consistent in the hybrid from the ground state's magnetic order, with atoms held and without spin–orbit coupling. The less a crystal screens, the more exact exchange it needs. In our tests against 125 nonmagnetic solids' measured gaps, HSE06 was mostly nearer where PBE0 gave under 5 eV, which averaged 0.5 too wide. PBE0 was nearer above. Beyond 6.5 eV both fell short. The DFT code gives the levels and the moments, and our own scripts find the band edges among them."}, "notes": ["The DFT code calculated the crystal as relaxed in r²SCAN, with no atom moved, in PBE0, which has 25% exact exchange at every range, with the rest of exchange and correlation from PBE."], "values": {"band_gap_by_PBE0_in_eV": 5.64}, "structure": {"cell": {"a": 5.781, "c": 7.102}, "sites": [["Ba", "1a", 0, 0, 0], ["Ba", "2d", "1/3", "2/3", 0.3363], ["Mg", "1b", 0, 0, 0.5], ["Ta", "2d", "1/3", "2/3", 0.823], ["O", "3e", 0.5, 0, 0], ["O", "6i", 0.1719, 0.8281, 0.6752]], "relaxed_in": "r²SCAN", "starting_structure": "a measured one from the Crystallography Open Database"}, "notes_on_the_results": {"notes": ["Band gap (PBE0): 5.64 eV, indirect, from A to Γ. The least direct gap is 5.82 eV, at Γ. r²SCAN's own gap is 3.89 eV, and its least direct gap is 4.07 eV."]}, "run_times": {"this_calculation": ["PBE0 single point with band energies (15 atoms, 36 k-points, bands at 2 k-points): 20 s on 16 vCPUs (AMD EPYC)."]}}